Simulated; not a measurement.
{"formula": "BaIn3Sn", "space_group": "Cmcm", "property": "relaxed structure and formation energy", "method": {"name": "r²SCAN", "program": "dft", "known_error": "On alloys and other crystals with few anions or none in our tests, it missed measured formation enthalpies by 0.05 eV per atom and volumes by 1.5% on average. Its competing phases and elements may have used any of our builds. Put on one zero, their energies agreed within 0.13 meV per atom in nine of ten, but about one magnetic run in fifty ended in another state."}, "notes": ["A learned potential took the relaxation's first steps, and DFT finished it. No distortion of lower symmetry was looked for, except any that an order of spins or orbitals brings, so the crystal may be unstable against one.", "The values with spin–orbit coupling rest on a further run, with no atom moved. All the others leave it out.", "The hull is built from a list of measured and predicted phases of these elements, in the same method. Most of those were relaxed by a learned potential and then loosely by DFT, which in a few left the potential's cell as it was.", "The states at the Fermi level are averaged over about 0.1 eV.", "A label such as In1 counts that element's sites, in the structure's order.", "The formation energy is relative to bcc Ba, tetragonal In and grey Sn.", "r²SCAN puts grey tin, the reference for Sn, about 0.1 eV per atom too far below white tin, the metal (against the real difference in Mehl et al., arXiv:2010.07168). So a metal's formation energy can be about 0.1 eV too high for each Sn atom, as our fit to measured intermetallics also finds, with a wide scatter. That changes its energy above the hull only where elemental Sn is a competing phase."], "structure": {"cell": {"a": 7.382, "b": 11.498, "c": 7.342}, "sites": [["Ba", "4c", 0, 0.2418, 0.25], ["In", "4c", 0, 0.6294, 0.25], ["In", "8e", 0.2588, 0, 0], ["Sn", "4c", 0, 0.8774, 0.25]], "relaxed_in": "r²SCAN", "before_relaxation": {"source": "a calculated one from the Alexandria database", "space_group": "Cmcm", "cell": {"a": 7.491, "b": 11.68, "c": 7.326}, "sites": [["Ba", "4c", 0, 0.2409, 0.25], ["In", "4c", 0, 0.6311, 0.25], ["In", "8e", 0.2597, 0, 0], ["Sn", "4c", 0, 0.8776, 0.25]]}}, "values": {"formation_energy_eV_per_atom": -0.472, "energy_above_hull_meV_per_atom": 17, "cohesive_energy_eV_per_atom": 2.97, "band_gap_eV": 0.0, "states_at_fermi_level_per_eV_per_atom": 0.27, "unenhanced_sommerfeld_coefficient_mJ_per_K2_per_mol_of_atoms": 0.63, "density_g_per_cm3": 6.4, "volume_Å3_per_atom": 31.16, "magnetic_order": "none", "formation_energy_with_spin_orbit_eV_per_atom": -0.476, "band_gap_with_spin_orbit_eV": 0.0, "states_at_fermi_level_with_spin_orbit_per_eV_per_atom": 0.27, "dimensions_of_bonding": 3, "is_polar": false, "nearest_neighbours_Å": {"In–Sn": 2.85, "In–In": 2.96, "Ba–In": 3.84}, "neighbours": {"Ba": "12 In at 3.84 to 3.96 Å and 5 Sn (2 at 3.92, 2 at 4.01 and 1 at 4.19 Å)", "In1": "1 Sn at 2.85 Å, 4 In at 2.96 Å and 4 Ba (2 at 3.91 and 2 at 3.96 Å)", "In2": "6 In (2 at 2.96 and 4 at 3.56 to 3.82 Å), 2 Sn at 3.00 Å and 4 Ba (2 at 3.84 and 2 at 3.92 Å)", "Sn": "5 In (1 at 2.85 and 4 at 3.00 Å) and 5 Ba (2 at 3.92, 2 at 4.01 and 1 at 4.19 Å)"}, "lowest_mixture_of_other_formulas": [{"formula": "BaIn4", "space_group": "I4/mmm", "share_of_atoms": 0.75, "formation_energy_eV_per_atom": -0.513, "structure_is_from": "the Materials Project"}, {"formula": "BaSn2", "space_group": "P-3m1", "share_of_atoms": 0.15, "formation_energy_eV_per_atom": -0.696, "structure_is_from": "the Materials Project"}, {"formula": "Sn", "share_of_atoms": 0.1}], "energy_above_that_mixture_meV_per_atom": 17}, "notes_on_the_results": {"notes": ["Another structure of this formula, one from Alexandria in space group Imm2, is level with the crystal, and has nearly the same volume.", "No moments survive from a start with parallel spins.", "Its electrons could fill whole bands, but these overlap the next by at least 1.48 eV."]}, "run_times": {"relaxation_and_ground_state": ["The learned potential PET-MAD, first guess at the structure, which DFT may not use (10 atoms): 16 s on 4 vCPUs (AMD EPYC).", "r²SCAN single point, 4 runs (10 atoms): from 11 s (5×5×5 k-mesh, light settings) to 22 s (300 k-points) on 4 vCPUs (AMD EPYC), summing to 63 s.", "r²SCAN relaxation (10 atoms, 128 k-points, 6 steps): 16 s on 16 vCPUs (AMD EPYC).", "r²SCAN single point with band energies (10 atoms, 144 k-points, bands at 154 k-points): 18 s on 16 vCPUs (AMD EPYC).", "r²SCAN single point with density of states (10 atoms, 64 k-points, 512-point k-mesh for the density of states): 11 s on 16 vCPUs (AMD EPYC).", "r²SCAN+SOC single point with density of states (10 atoms, 64 k-points, 512-point k-mesh for the density of states): 28 s on 16 vCPUs (AMD EPYC).", "Together these used 25 vCPU-minutes."]}}